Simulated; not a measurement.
{"formula": "NaLiPdO2", "space_group": "Imm2", "property": "refractive index and optical absorption", "method": {"name": "r²SCAN by independent particles, moved to HSE06's gap, without excitons, local fields, phonons or spin–orbit coupling", "program": "dft", "known_error": "In our tests on 54 crystals with direct gaps over 1.2 eV, it missed the refractive index measured below the gap by 3% on average, while Abbe numbers were about a quarter too high, and absorption near the edge was often only half the measured."}, "notes": ["If this gap lies between the filled and the empty d levels of Pd, excitations within that shell can absorb light far below it.", "The onsets share the error of HSE06's gap. We have no test on such crystals, and in our tests on nine compounds of Pd, Pt or Ir without moments, none an oxide, fluoride or chloride, HSE06 missed the measured gap by 0.3 eV on average, either way.", "Coordinates of k are in the reciprocal axes of the conventional cell.", "The remaining notes are on the crystal's structure and ground state.", "In our tests on compounds of Rh, Ir, Pd, Pt or Au with oxygen or a halogen, the gap in r²SCAN was typically 30 to 50% narrower than HSE06's, which may itself be too wide."], "structure": {"cell": {"a": 3.021, "b": 4.361, "c": 9.254}, "sites": [["Na", "2a", 0, 0, 0], ["Li", "2a", 0, 0, 0.3777], ["Pd", "2a", 0, 0, 0.6719], ["O", "2b", 0, 0.5, 0.0203], ["O", "2b", 0, 0.5, 0.3169]], "relaxed_in": "r²SCAN", "starting_structure": "a calculated one from the Open Quantum Materials Database"}, "values": {"refractive_index_at_long_wavelengths": 2.03, "electronic_permittivity": 4.13, "refractive_index_at_589_nm": 2.11, "refractive_index_at_589_nm_by_polarisation": {"along a": 2.22, "along b": 1.96, "along c": 2.13}, "birefringence_at_long_wavelengths": 0.241, "birefringence_at_589_nm": 0.266, "abbe_number": 19, "onset_of_direct_absorption_at_1_per_μm_eV": 3.82, "onset_above_band_gap_eV": 0.68, "onset_of_direct_absorption_at_10_per_μm_eV": 3.9, "direct_absorption_at_589_nm_per_μm": 0, "efficiency_of_an_ideal_solar_cell_0.5_μm_thick_by_direct_absorption_percent": 0.2}, "ground_state": {"method": "r²SCAN", "program": "dft", "energy_above_hull_meV_per_atom": 57, "magnetic_order": "none"}, "notes_on_the_results": {"notes": ["Every transition is moved up by 1.57 eV, which makes the least direct gap 3.82 eV, as in HSE06. The band gap in HSE06 is 3.15 eV, and without phonons nothing is absorbed between the two.", "The transition across r²SCAN's least direct gap, at the zone-boundary point k = (0.5, 0.5, 0.5), is weak: its Kane energy 2|p|²/m is 0.26 eV, as a mean over polarisations (0.77 along a, 0.00 along b and 0.00 along c). The first transition at that point whose mean Kane energy is 1 eV or more lies 2.60 eV higher. But absorption is strong just above that gap, so the transition across the least direct gap doesn't describe the edge.", "The polarisations' onsets lie close together: their spread, from where one reaches 1 per μm to where all do, is 0.05 eV.", "Up to 11 eV, the mean ε₂, smoothed by 0.1 eV, has peaks of 2.0 at 4.2 eV, 12 at 6.3 eV, 2.1 at 9.2 eV and 2.3 at 10.4 eV.", "Sunlight (AM1.5G) offers 1.2 mA/cm² above the band gap of 3.15 eV, of which a film 500 nm thick on a mirror, with no reflection at its front, absorbs 0.1 by direct transitions. With only the radiative loss of a perfect absorber with that gap, a film's efficiency would be 0.2%. With so indirect a gap a real film also absorbs with a phonon's help, as silicon does, and could be far more efficient."]}, "run_times": {"this_property": ["HSE06 single point with band energies (5 atoms, 144 k-points, bands at 7 k-points): 10 s on 16 vCPUs (Intel Xeon).", "r²SCAN single point with independent-particle optics (5 atoms, 243 k-points, 41 bands, k·p interpolation between the k-points): 26 s on 4 vCPUs (Intel Xeon).", "r²SCAN single point with independent-particle optics (5 atoms, 243 k-points, 1 k-point for the optics, 13 empty bands): 14 s on 4 vCPUs (Intel Xeon).", "Together these used 5.3 vCPU-minutes."]}}